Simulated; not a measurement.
{"formula": "AuInS2", "space_group": "R-3m", "property": "spin–orbit splittings at the band edges", "method": {"name": "r²SCAN with spin–orbit coupling", "program": "dft", "known_error": "In our tests on 11 semiconductors with no atom heavier than tellurium, r²SCAN's split-off energies were typically 5% under the measured ones (in Carrier and Wei, arXiv:cond-mat/0403409), while its gaps are usually too narrow, and its spin splittings have had only one test against measurement (Sakano et al., arXiv:1205.3005)."}, "notes": ["The bands, and so the gap, were made self-consistent with spin–orbit coupling, with no atom moved.", "The crystal has an inversion, which with time reversal keeps every level twofold, so no band's spins are split.", "Coordinates of k are in the reciprocal axes of the conventional cell.", "The remaining notes are on the crystal's structure and ground state.", "The gap in r²SCAN is typically 20 to 30% too narrow, by our tests."], "structure": {"cell": {"a": 3.882, "c": 21.91}, "sites": [["Au", "3a", 0, 0, 0], ["In", "3b", 0, 0, 0.5], ["S", "6c", 0, 0, 0.1042]], "relaxed_in": "r²SCAN", "starting_structure": "a calculated one from the Open Quantum Materials Database"}, "values": {"r²SCAN_gap_without_the_coupling_eV": 1.26, "r²SCAN_gap_with_the_coupling_eV": 1.26, "valence_top_at": "near k = (0, 0.29, 0.9)", "conduction_bottom_at": "Γ", "valence_spin_splitting_meV": 0, "valence_spin_splitting_coefficient_α_eV_Å": 0, "conduction_spin_splitting_meV": 0, "conduction_spin_splitting_coefficient_α_eV_Å": 0}, "ground_state": {"method": "r²SCAN", "program": "dft", "energy_above_hull_meV_per_atom": 0, "magnetic_order": "none"}, "notes_on_the_results": {"notes": ["Without the coupling, neither edge is a threefold level that lies clear of the other bands, so no split-off energy is given."]}, "run_times": {"this_property": ["r²SCAN+SOC single point with band energies (4 atoms, 108 k-points, with a search for the band edges over many further k-points): 6 s on 16 vCPUs (AMD EPYC)."]}}